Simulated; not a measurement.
{"formula": "Mg14ZnAl", "space_group": "Amm2", "property": "optical response and colour of a metal", "method": {"name": "r²SCAN", "program": "dft", "known_error": "In our tests on 21 metals, its reflectance near 633 nm missed the measured one by 4 percentage points in the median, but by 19 to 28 in copper, TiN and AuAl₂, and in an earlier test by 38 in VN."}, "notes": ["The spectrum is that of independent particles, without local fields or spin–orbit coupling. The free electrons' damping isn't calculated, but taken as 0.1 eV. The transitions between bands are smeared by 0.1 eV, and their lifetimes, which would smooth peaks and dips, are left out.", "A reflectance is a flat surface's at normal incidence, and the colour is that of its mirror reflection in daylight. They and ε are means over polarisations. The film is free-standing and has that mean ε, and the sunlight is AM1.5G. The sphere is far smaller than the wavelength, and a value for a range is a mean over photon energy.", "The lowest plasmon is taken as the first energy at which ε₁ rises through zero with an ε₂ under 2, or under 5 if that zero is sharp. The strongest peak of energy loss can lie far higher. Over 8 eV ε₁ often grazes zero, so the plasmon can be many eV wide, and another zero could have counted. Its energy hasn't been tested against measurement."], "structure": {"cell": {"a": 10.099, "b": 6.29, "c": 10.81}, "sites": [["Mg", "2a", 0, 0, 0], ["Mg", "2a", 0, 0, 0.5004], ["Mg", "4c", 0.2521, 0, 0.1675], ["Mg", "4c", 0.2536, 0, 0.6673], ["Mg", "4d", 0, 0.2497, 0.7525], ["Mg", "4e", 0.5, 0.2498, 0.247], ["Mg", "8f", 0.2628, 0.2485, 0.4209], ["Zn", "2b", 0.5, 0, 0.5045], ["Al", "2b", 0.5, 0, 0.0028]], "relaxed_in": "r²SCAN", "starting_structure": "a calculated one from the Alexandria database"}, "values": {"unscreened_plasma_energy_of_free_electrons_eV": 6.13, "least_unscreened_plasma_energy_over_polarisations_eV": 6.04, "polarisation_of_plasmon_and_onset": "none, as they are those of the mean ε", "lowest_plasmon_eV": 11.28, "interband_onset_eV": null, "reflectance_percent": {"450 nm": 91, "550 nm": 90, "633 nm": 90, "650 nm": 90}, "permittivity_at_633_nm": {"ε1": -34, "ε2": 11}, "interband_ε2": {"0.5 eV": 158, "0.75 eV": 129, "1 eV": 77, "1.25 eV": 51, "1.5 eV": 28, "2 eV": 10, "3 eV": 2.7, "5 eV": 0.51}, "plasmonic_quality_−ε1/ε2_at_633_nm": 3.0, "colour_CIELAB": {"L*": 96, "a*": 0, "b*": 0, "C*": 0}, "sunlight_absorbed_by_an_opaque_piece_percent": 11, "daylight_through_a_10_nm_film_percent": 21, "width_of_hyperbolic_range_eV": 0.0, "absorption_of_a_small_sphere_in_water_um2_per_um3": {"400 to 700 nm": 4.3, "700 to 1350 nm": 1.1}, "mean_interband_ε2_from_800_to_2500_nm": 85}, "ground_state": {"method": "r²SCAN", "program": "dft", "energy_above_hull_meV_per_atom": 32, "magnetic_order": "none"}, "notes_on_the_results": {"notes": ["The free electrons' plasma energy is 6.13 eV (6.3 along a, 6.0 along b and 6.1 along c). With the transitions between bands, the lowest plasmon lies at 11.28 eV, where the mean ε₁ rises through zero and ε₂, with the free electrons' part, is 0.09.", "The mean ε₂ of the transitions between bands is already over 1 at 0.3 eV, the lowest energy that is looked at, so no onset is given. But it falls under 1 higher up. Counting only energies below 5 eV, it stays there longest from 4.12 eV, and that stretch lasts up to 20 eV, as far as is looked. A clear window, in which it stays under 1 just above the plasmon, is looked for only where the plasmon lies under 5 eV.", "The absorption of a small sphere of it in water has no strong, clear peak between 0.5 and 5 eV, but rises to 279 μm² per μm³ by 5 eV. The sphere's plasmon needs ε₁ near −3.5 and a small ε₂."]}, "run_times": {"this_property": ["r²SCAN single point with independent-particle optics (16 atoms, 180 k-points, 182 bands, k·p interpolation between the k-points): 5.7 min on 4 vCPUs (AMD EPYC)."]}}